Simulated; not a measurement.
{"formula": "Zr5NiRu4", "space_group": "P4/mmm", "property": "orbital make-up of the electronic states", "method": {"name": "r²SCAN, with Löwdin's projections of the states", "program": "our DFT code", "known_error": "In our tests on 61 crystals, our DFT code and VASP agreed within 0.05 eV on a centre and 1 point on a share nine times in ten, but another choice of orbitals often changes a share by 10 to 60% of itself, and typically moves a centre by 0.1 eV, or by 0.3 for an early metal's d and 0.7 for a metal's p."}, "notes": ["Our DFT code projects the states on free atoms' orbitals, made orthogonal by Löwdin's method, and our own script averages over energy, so counts and shares are approximate.", "A shell's centre is the mean energy of the middle 80% of its filled states, over all its element's atoms, and its marks are the means around their 10% and 90% points. Its count includes its share of the bonds, so a formally empty shell has one too.", "Energies are from the Fermi level, and states are counted down to −12 eV, or −17 for Zr 4d. A shell may have gaps between its marks, so its centre is a mean and needn't be a level. Weight in a distant band can pull a mark far out, and the centre too.", "Densities of states are of both spins, and are converged to about 5%, except beside narrow peaks and in dips. Those at the Fermi level are averaged over about 0.1 eV, so beside a steep edge they take in its tail.", "The rest of the states lies in shells that aren't named, such as most elements' outer s, or in no orbital, as between the atoms. Most metals' empty p shells aren't projected on, so their neighbours' counts and shares take in part of that weight.", "The remaining notes are on the crystal's structure and ground state.", "r²SCAN can give a metal moments that are too large, or that the real one lacks, and can choose the wrong order."], "structure": {"cell": {"a": 3.253, "c": 16.206}, "sites": [["Zr", "1a", 0, 0, 0], ["Zr", "2g", 0, 0, 0.2018], ["Zr", "2g", 0, 0, 0.4029], ["Ni", "1d", 0.5, 0.5, 0.5], ["Ru", "2h", 0.5, 0.5, 0.1009], ["Ru", "2h", 0.5, 0.5, 0.3025]], "relaxed_in": "r²SCAN", "starting_structure": "a calculated one from the Alexandria database"}, "values": {"filled_shells": {"Zr 4d": {"electrons_per_atom": 2.9, "centre_eV": -2.84, "lower_mark_eV": -4.4, "upper_mark_eV": -0.8}, "Ni 3d": {"electrons_per_atom": 8.7, "centre_eV": -2.57, "lower_mark_eV": -3.7, "upper_mark_eV": -1.4}, "Ru 4d": {"electrons_per_atom": 7.4, "centre_eV": -2.8, "lower_mark_eV": -4.2, "upper_mark_eV": -1.5}}, "states_at_the_fermi_level_per_eV_per_atom": 0.31, "mean_states_per_eV_per_atom_in_ranges_from_the_fermi_level": {"−1.5 to 0 eV": 0.52, "−0.3 to 0 eV": 0.38, "0 to 0.3 eV": 0.44, "0 to 1.5 eV": 0.98}, "shares_at_the_fermi_level_percent": {"Zr 4d": 51, "Ru 4d": 24, "Ni 3d": 10, "the rest": 16}, "states_at_the_fermi_level_per_eV_per_atom_of_its_element": {"Zr 4d": 0.32, "Ni 3d": 0.3, "Ru 4d": 0.18}}, "ground_state": {"method": "r²SCAN", "program": "our DFT code", "energy_above_hull_meV_per_atom": 36, "magnetic_order": "antiferromagnetic"}, "notes_on_the_results": {"notes": ["Within 1.5 eV of the Fermi level the density of states, per eV and atom and averaged over about 0.1 eV, is highest (1.44) at +1.25 eV. Within 1.5 eV of the Fermi level it is lowest (0.28) at −0.05 eV."]}, "run_times": {"this_property": ["Our DFT code, r²SCAN single point with density of states (20 atoms, 8×8×8 k-mesh, 15×15×15 k-mesh for the density of states, spin-polarised): 13 min on 16 vCPUs (AMD EPYC)."]}}